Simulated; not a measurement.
{"formula": "RbHf2(PO4)3", "space_group": "R-3c", "property": "relaxed structure and formation energy", "method": {"name": "r²SCAN", "program": "dft", "known_error": "On oxides and halides in our tests, it missed measured formation enthalpies by 0.07 eV per atom and volumes by 1% on average. Its competing phases and elements may have used one too. Put on one zero, their energies agreed within 0.13 meV per atom in nine of ten, but about one magnetic run in fifty ended in another state."}, "notes": ["A learned potential took the relaxation's first steps, and DFT finished it. No distortion of lower symmetry was looked for, except any that an order of spins or orbitals brings, so the crystal may be unstable against one.", "The values with spin–orbit coupling rest on a further run, with no atom moved. All the others leave it out.", "The hull is built from a list of measured and predicted phases of these elements, in the same method. Most of those were relaxed by a learned potential and then loosely by DFT, which in a few left the potential's cell as it was.", "In our tests the cohesive energies of 22 transition metals missed by 0.4 eV per atom on average, and a compound carries its elements' errors in proportion.", "A label such as O1 counts that element's sites, in the structure's order.", "The formation energy is relative to bcc Rb, hcp Hf, black P (measured enthalpies usually start from red P or else from white P, which lies higher) and O₂ molecules.", "Our list of phases has no other structure of this formula, so none was compared.", "The gap in r²SCAN is typically 20 to 30% too narrow, by our tests."], "values": {"formation_energy_eV_per_atom": -3.0, "energy_above_hull_meV_per_atom": 0, "cohesive_energy_eV_per_atom": 6.21, "band_gap_eV": 5.84, "gap_is_direct": false, "least_direct_gap_eV": 5.86, "density_g_per_cm3": 4.57, "volume_Å3_per_atom": 14.68, "magnetic_order": "none", "formation_energy_with_spin_orbit_eV_per_atom": -2.999, "band_gap_with_spin_orbit_eV": 5.8, "least_direct_gap_with_spin_orbit_eV": 5.82, "dimensions_of_bonding": 3, "is_polar": false, "nearest_neighbours_Å": {"P–O": 1.53, "Hf–O": 2.06, "Rb–O": 2.94}, "neighbours": {"Rb": "12 O (6 at 2.94 and 6 at 3.52 Å) [6 more O at 4.15 Å]", "Hf": "6 O at 2.06 Å [HfO₆ octahedron, angles 87 to 96°]", "P": "4 O at 1.53 Å", "O1": "1 P at 1.53 Å, 1 Hf at 2.06 Å (P–O–Hf 158°) and 1 Rb at 2.94 Å", "O2": "1 P at 1.53 Å, 1 Hf at 2.06 Å (P–O–Hf 147°) and 1 Rb at 3.52 Å"}, "shortest_distances_of_other_pairs_Å": {"Rb–Hf": 3.69, "Rb–P": 3.72}, "lowest_mixture_of_other_formulas": [{"formula": "Hf2O(PO4)2", "space_group": "C2/m", "share_of_atoms": 0.361, "formation_energy_eV_per_atom": -3.12, "structure_is_from": "the Materials Project"}, {"formula": "Rb2Hf(PO4)2", "space_group": "P-3", "share_of_atoms": 0.361, "formation_energy_eV_per_atom": -2.836, "structure_is_by_analogy": true}, {"formula": "HfP2O7", "space_group": "P2_1/c", "share_of_atoms": 0.278, "formation_energy_eV_per_atom": -2.886, "structure_is_from": "the Materials Project"}], "energy_above_that_mixture_meV_per_atom": -48}, "measured": ["Measured: density 4.62 g/cm³ (single crystal, X-ray density, X-ray diffraction)."], "structure": {"cell": {"a": 8.658, "c": 24.414}, "sites": [["Rb", "6b", 0, 0, 0], ["Hf", "12c", 0, 0, 0.1513], ["P", "18e", 0.2847, 0, 0.25], ["O", "36f", 0.0262, 0.2011, 0.9001], ["O", "36f", 0.0562, 0.2145, 0.2008]], "relaxed_in": "r²SCAN", "before_relaxation": {"source": "a calculated one from the Materials Cloud three-dimensional crystals database, as copied in the data set Massive Atomic Diversity", "space_group": "R-3c", "cell": {"a": 8.676, "c": 24.305}, "sites": [["Rb", "6b", 0, 0, 0], ["Hf", "12c", 0, 0, 0.1507], ["P", "18e", 0.2844, 0, 0.25], ["O", "36f", 0.0265, 0.1999, 0.9006], ["O", "36f", 0.0542, 0.2128, 0.2]]}}, "notes_on_the_results": {"notes": ["Through its 6 O, Hf shares corners with 6 P. Through its 4 O, P shares corners with 4 Hf. That count leaves out Rb.", "The relaxed crystal is itself among the listed phases, one built by analogy with a form of RbTi₂P₃O₁₂.", "No moments survive from a start with parallel spins.", "The band gap is indirect, from Γ to a point near k = (0, 0, 0.79). At their nearest, the two edges' k-points lie 0.20 Å⁻¹ apart. The least direct gap lies at a point near k = (0, 0, 0.67). Here k is in the reciprocal axes of the conventional cell."]}, "run_times": {"relaxation_and_ground_state": ["The learned potential PET-MAD, first guess at the structure, which DFT may not use (36 atoms): 18 s on 4 vCPUs (Intel Xeon).", "r²SCAN single point, 2 runs (36 atoms): 12 s (25 k-points, spin-polarised) and 16 s (108 k-points) on 16 vCPUs (AMD EPYC).", "r²SCAN single point (36 atoms, 16 k-points): 15 s on 4 vCPUs (AMD EPYC).", "r²SCAN relaxation (36 atoms, 25 k-points, 5 steps): 12 s on 16 vCPUs (AMD EPYC).", "r²SCAN single point with band energies, 2 runs (36 atoms, 25 k-points): 10 s (bands at 11 k-points) and 16 s (bands at 29 k-points) on 16 vCPUs (AMD EPYC).", "r²SCAN+SOC single point with band energies (36 atoms, 16 k-points, bands at 8 k-points): 23 s on 16 vCPUs (AMD EPYC).", "Together these used 26 vCPU-minutes."]}}